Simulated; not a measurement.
{"formula": "La2ZnTiO6", "space_group": "P2_1/c", "property": "point defect", "of": {"defect": "Ti vacancy"}, "method": {"name": "HSE06 supercell at one k-point, with the atoms held where r²SCAN left them after a search in PBEsol, and corrected for its size", "program": "VASP 6.6.1, with our DFT code for the band gap and the permittivities, and pydefect 0.10.1 for the correction", "known_error": "This sort of defect wasn't checked systematically, but donors' levels deeper than 0.1 eV were 0.3 eV from measured ones on average, and anion vacancies' 0.5 eV."}, "notes": ["Charges from +4 to −4 were calculated, in a supercell of 80 atoms whose images lie 11.1 Å apart. There, at one mean-value k-point, away from Γ, VASP relaxed 67 defect structures with PBEsol, and then, with r²SCAN, the best at each charge that the defect held. A relaxation stops, often at its first step in the second functional, once it is predicted to gain under 4 meV more in the first or 8 meV in the second, and that gain is counted. One that runs out of steps may have up to 50 meV left. The size correction (after Kumagai and Oba) uses a static permittivity of 37 to 40 by axis.", "Only the nearest neighbours are listed, so longer bonds may be left out.", "In such a compound of Ti, HSE06's gap may be too wide as well as too narrow, and the levels' depths err with it.", "The remaining notes are on the crystal's structure and ground state.", "In a wide-gap oxide of Ti, V, Nb, Ta, Mo or W, the gap in r²SCAN is typically 0 to 15% below the measured edge of absorption, by our tests."], "caution": "Some of these results are doubtful; see the notes after them.", "values": {"host_band_gap_eV": 4.69, "stable_charges": null, "transition_levels": [{"charges": "+4/0", "above_valence_band_eV": null, "below_conduction_band_eV": null}, {"charges": "0/-2", "above_valence_band_eV": null, "below_conduction_band_eV": null}, {"charges": "-2/-4", "above_valence_band_eV": 1.4, "below_conduction_band_eV": 3.29}]}, "structure": {"cell": {"a": 5.568, "b": 5.629, "c": 9.651, "beta": 125.17}, "sites": [["La", "4e", 0.2572, 0.0387, 0.7492], ["Zn", "2a", 0, 0, 0], ["Ti", "2d", 0.5, 0, 0.5], ["O", "4e", 0.1773, 0.0205, 0.2588], ["O", "4e", 0.2628, 0.7023, 0.0421], ["O", "4e", 0.3433, 0.2192, 0.0446]], "relaxed_in": "r²SCAN", "starting_structure": "a measured one from the Crystallography Open Database"}, "ground_state": {"method": "r²SCAN", "program": "our DFT code", "energy_above_hull_meV_per_atom": 0, "magnetic_order": "none"}, "notes_on_the_results": {"notes": ["VASP then ran HSE06 on ten of the defect's structures and on the perfect cell, with the atoms held. Those are the states that were stable in r²SCAN or might become so, and the hybrid hasn't tested any other charge. The valence-band top is the perfect cell's highest level, moved by r²SCAN's step from its k-point to the true top, and the gap of 4.7 eV is HSE06's by our DFT code.", "The study in r²SCAN has these doubts. The closed shell at a charge of +2 came out unstable beside a stable open one, from whose structure it wasn't started. So a lower form or spin of it may have been missed, and its energy and levels aren't settled. With the Fermi level at the conduction-band bottom, Zn on Ti's site and a distant vacancy of Zn together may cost less, so there this vacancy may turn into such a pair. Whether a charge more positive than −1 is stable isn't known, since that turns on an energy that this method can't give. The hybrid ran only on its structures, so a level beside a charge of +2 isn't settled here either.", "A hybrid can put a charge's structures and spins in another order than r²SCAN does, and tends to favour bonds between anions. So any other one that r²SCAN had relaxed was to be repeated too, if by r²SCAN's differences of energy it would come within 0.2 eV of being stable in HSE06, or within 0.8 eV where it has more such bonds than r²SCAN's choice. That added two runs, at a charge of 0 and −2, but none of them changes the stable states.", "The level (+4/0) isn't settled, and came out 0.99 eV above the valence-band top and 3.70 eV below the conduction-band bottom. It takes more than one electron at once (negative U), and there the charge +3 lies 1.18 eV higher, +2 lies 0.57 eV higher and +1 lies 0.25 eV higher. (−2/−4) lies 1.40 eV above the valence-band top and 3.29 eV below the conduction-band bottom. It takes more than one electron at once (negative U), and there the charge −3 lies 0.43 eV higher.", "At a charge of −4, its 6 nearest O (at first 1.96 Å away) move about 0.2 Å outwards. At a charge of −2, its 6 nearest O (at first 1.96 Å away) move by up to 0.3 Å outwards and 0.3 Å inwards, and two O have formed a bond of 1.49 Å. At a charge of 0, its 6 nearest O (at first 1.96 Å away) move by up to 0.2 Å outwards and 0.3 Å inwards, and 4 atoms have between them formed 2 O–O bonds of 1.50 Å. At a charge of +4, one O atom nearby moves 1.6 Å, and then has 2 O at 1.46 Å, while one other O atom moves 1.5 Å, and 6 atoms have between them formed 4 O–O bonds of 1.46 Å.", "At a charge of +1, HSE06 leaves a force of 1.4 eV/Å, net of any in the perfect cell, on an atom of a localised state that misses being stable by 0.25 eV, so that state might gain up to some tenths of an eV by relaxing.", "At a charge of +3 at least one starting structure didn't settle, or rearranged the whole cell, and is left out. At a charge of −2 or above, the vacancy's holes can bond the anions around it in many ways. So further starting structures brought those anions together, or moved one towards the empty site. The most promising new structures, if any, were also relaxed in r²SCAN, and count where it finds them clearly lower. A still lower one isn't ruled out.", "Separate calculations, on this crystal or similar ones, suggest that, at a charge of −1, −2, −3 or −4, the vacancy may have a lower structure than this search found, in which an atom of another element has left its own site for the empty one. So the values that this is estimated to change most aren't given, and others may be off by some tenths of an eV. The other values and notes are for the structures that were found, which may persist behind a barrier that wasn't calculated."]}, "run_times": {"this_property": ["Our DFT code, r²SCAN single point (20 atoms, 36 k-points): 17 s on 4 vCPUs (AMD EPYC).", "Our DFT code, HSE06 single point with band energies (20 atoms, 24 k-points, bands at 5 k-points): 2.1 min on 16 vCPUs (AMD EPYC).", "Our DFT code, r²SCAN single point with band energies (20 atoms, 72 k-points, bands at 4 k-points): 25 s on 4 vCPUs (AMD EPYC).", "Our DFT code, r²SCAN DFPT Γ-point phonons, permittivity and Born charges with their ground state (20 atoms, 36 k-points, further k-points of its own for the field's response): 48 s on 16 vCPUs (AMD EPYC).", "pydefect, finite-size charge corrections, 74 runs: 2 to 6 s each on 4 vCPUs, summing to 3.0 min.", "Its runs, timed or not, include those on the perfect crystal, and the semilocal search for the defect's structures."]}}